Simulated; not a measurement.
{"formula": "Ti2PdSn", "space_group": "P4/mmm", "property": "Bader charges", "method": {"name": "r²SCAN, with Bader's analysis of the density", "program": "our DFT code", "known_error": "In our tests on over 100 crystals, our DFT code's and VASP's mean charges of an element differed by 0.01 e in the median, and by about 0.3 e at most, in perchlorates, where our DFT code's match a calculation with all the electrons."}, "notes": ["A Bader charge is not an oxidation state: in a salt it's usually smaller, and in an alloy it also counts how the atoms share the space.", "Our own script averages the atoms' charges, and gives any maximum of the density on a bond between two like atoms of a non-metal or metalloid to those atoms.", "Electrons between the atoms, as in an electride, count as an atom's unless the density has a maximum there.", "The values leave out spin–orbit coupling.", "The remaining notes are on the crystal's structure and ground state.", "r²SCAN can give a metal moments that are too large, or that the real one lacks, and can choose the wrong order."], "caution": "The crystal's structure or ground state is in some doubt; see the notes after the results.", "structure": {"cell": {"a": 4.026, "c": 4.261}, "sites": [["Ti", "2e", 0, 0.5, 0.5], ["Pd", "1a", 0, 0, 0], ["Sn", "1c", 0.5, 0.5, 0]], "relaxed_in": "r²SCAN", "starting_structure": "a calculated one from the Alexandria database"}, "values": {"mean_charges_e": {"Ti": 1.07, "Pd": -1.43, "Sn": -0.72}, "mean_basin_volumes_Å3": {"Ti": 12.1, "Pd": 22.1, "Sn": 22.8}}, "ground_state": {"method": "r²SCAN", "program": "our DFT code", "energy_above_hull_meV_per_atom": 16, "magnetic_order": "ferromagnetic", "kind_of_order_is_decided_in_this_method": false}, "notes_on_the_results": {"notes": ["The remaining notes are on the crystal's structure and ground state.", "Another structure of this formula, one from Alexandria in space group I4/mmm, lies 10 meV per atom below the crystal.", "The magnetic order is undecided, since the lowest states are too close to rank with confidence."]}, "run_times": {"this_property": ["Our DFT code, r²SCAN single point with Bader charges (4 atoms, 3,456 k-points, spin-polarised): 2.4 min on 4 vCPUs (Intel Xeon)."]}}